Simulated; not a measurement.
{"formula": "Y2MgSb4", "space_group": "P-4m2", "property": "plasma frequency and Fermi velocity", "method": {"name": "r²SCAN+rVV10", "program": "The DFT code and BoltzTraP2 26.3.1", "known_error": "In our tests on 28 metals, its plasma frequencies missed the measured ones by 13% in the median and were mostly too high, most of all in the magnets Fe and FeSn, at 1.7 and 2.6 times the measured."}, "caution": "Some of these results are doubtful; see the notes after them.", "structure": {"cell": {"a": 4.199, "c": 11.112}, "sites": [["Y", "2g", 0, 0.5, 0.2749], ["Mg", "1a", 0, 0, 0], ["Sb", "1c", 0.5, 0.5, 0.5], ["Sb", "1d", 0, 0, 0.5], ["Sb", "2g", 0, 0.5, 0.8272]], "relaxed_in": "r²SCAN+rVV10", "starting_structure": "a calculated one from the Alexandria database"}, "values": {"plasma_frequency_eV": null, "rms_fermi_velocity_1e5_m_per_s": null, "resistivity_times_mean_free_path_1e-16_ohm_m2": null}, "ground_state": {"method": "r²SCAN+rVV10", "program": "dft", "energy_above_hull_meV_per_atom": 67, "magnetic_order": "none"}, "notes_on_the_results": {"notes": ["The sums over the Fermi surface are at 300 K, without spin–orbit coupling. The plasma frequency is Drude's, unscreened. All electrons are taken to have one mean free path λ, which isn't calculated. Correlations that make electrons heavier are left out. The figures below failed a check, so they are only a guide, and aren't given as values.", "The plasma frequency is 4.29 eV in the ab plane and 0.75 along c, with a root mean square of 3.53. The root-mean-square velocity is 7.09 × 10⁵ m/s. On their own k-mesh, these sums have 0.26 states per eV and atom at the Fermi level.", "The resistivity times λ is 24.9 × 10⁻¹⁶ Ω m² in the ab plane and 511 along c, with a harmonic mean of 36.4.", "These figures aren't quite converged: between the two densest k-meshes that were used, the lowest, the middle and the highest plasma frequency differ by 0.00, 0.25 and 0.25 eV, and their root mean square by 6%.", "These figures fail our check of the slopes at some points, where the interpolated ones are about 8% too shallow."]}, "run_times": {"this_property": ["r²SCAN+rVV10 single point with band energies (7 atoms, 256 k-points, bands at 50 k-points): 22 s on 4 vCPUs (AMD EPYC).", "r²SCAN+rVV10 single point with band energies, 17 runs (7 atoms, 256 k-points): from 9 s (bands at 105 k-points) to 58 s (bands at 2,535 k-points) on 16 vCPUs (AMD EPYC), summing to 9.1 min.", "BoltzTraP2, band interpolation and Boltzmann transport, 5 runs (7 atoms, 6 bands): from 4 s (50 irreducible k-points) to 26 s (1,734 irreducible k-points) on 4 vCPUs (AMD EPYC), summing to 51 s.", "BoltzTraP2, band interpolation and Boltzmann transport, 2 runs (7 atoms, 6 bands): 2.2 min (4,692 irreducible k-points) and 16 min (12,672 irreducible k-points) on 32 vCPUs.", "Together these used 12 vCPU-hours."]}}